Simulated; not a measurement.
{"formula": "K3FeF6", "space_group": "Fm-3m", "property": "effective masses", "method": {"name": "r²SCAN+U without spin–orbit coupling or phonons, as the bare bands' conductivity masses, averaged over each edge's carriers at 300 K", "program": "The DFT code and BoltzTraP2 26.3.1"}, "notes": ["The distance to the next band is the least at one k-point, among the states within 0.1 eV of the edge.", "The masses are averaged over magnetic domains.", "The moments are held in their order, which a real crystal may have lost at 300 K. Another order, even of nearly the same energy, can halve or double a heavy mass.", "Values are capped at 50 mₑ. A heavier mass is only rough, and the interpolation's noise can make it far too light.", "These masses can depend strongly on the U, and with the same U two codes differed by a quarter in one of our tests. Real carriers in such a crystal may hop as small polarons, which are left out.", "The remaining notes are on the crystal's structure and ground state.", "In our tests on five chlorides and bromides, the gap in r²SCAN with a U was up to 1.5 eV too narrow. We have tested no fluoride, whose gap may be several eV too narrow.", "r²SCAN+U can choose the wrong magnetic order, or give one to a crystal that really has none."], "caution": "Some of these results are doubtful; see the notes after them.", "values": {"electron_mass_mₑ": "over 50", "electron_density_of_states_mass_mₑ": 48, "effective_density_of_conduction_states_at_300_K_per_cm3": 8.3e+21, "distance_to_the_next_conduction_band_of_its_spin_eV": 0.0, "hole_mass_mₑ": "over 50", "hole_density_of_states_mass_mₑ": 39, "effective_density_of_valence_states_at_300_K_per_cm3": 6e+21, "distance_to_the_next_valence_band_of_its_spin_eV": 0.0}, "structure": {"cell": {"a": 8.787}, "sites": [["K", "4a", 0, 0, 0], ["K", "8c", 0.25, 0.25, 0.25], ["Fe", "4b", 0.5, 0.5, 0.5], ["F", "24e", 0.28, 0, 0]], "relaxed_in": "r²SCAN+U (U = 2.5 eV on Fe)", "starting_structure": "a calculated one from the Materials Cloud three-dimensional crystals database, as copied in the data set Massive Atomic Diversity"}, "ground_state": {"method": "r²SCAN+U", "program": "dft", "energy_above_hull_meV_per_atom": 34, "magnetic_order": "antiferromagnetic", "kind_of_order_is_decided_in_this_method": false}, "notes_on_the_results": {"notes": ["Electrons: 94 mₑ in all directions. Their density-of-states mass, with all bands and valleys, is 47.6 mₑ. At the edge's own wavevector, the next band of its spin lies 0.01 eV higher. Among the states within 0.1 eV of the edge, that vertical distance falls to zero.", "Holes: 100 mₑ in all directions. Their density-of-states mass, with all bands and valleys, is 38.5 mₑ. Two bands of one spin meet at the edge.", "The magnetic cell is twice as large as the crystal's primitive cell. That folds the bands, so the next band can be the same one, brought from another wavevector.", "A check of the slopes at some points suggests that the interpolation makes the electrons about 7% too light.", "The remaining notes are on the crystal's structure and ground state.", "The crystal lies 34 meV per atom above another structure of this formula, one built by analogy with a form of Na₃FeF₆, in space group P2_1/c.", "The magnetic order is undecided, since the lowest states are too close to rank with confidence.", "The gap depends on the order: in r²SCAN+U and on the same k-points, another state, with a net moment of 5.0 μB per formula unit, has a gap that is 0.13 eV narrower."], "on_the_method": {"known_error": "We have no test on magnets or on bands as narrow as its electrons' and holes', whose masses depend strongly on the functional and the U, and whose real carriers often hop as small polarons."}}, "run_times": {"this_property": ["r²SCAN+U single point with band energies, 4 runs (20 atoms, 108 k-points, spin-polarised): from 14 s (bands at 28 k-points) to 61 s (bands at 320 k-points) on 16 vCPUs (AMD EPYC), summing to 2.5 min.", "BoltzTraP2, band interpolation and Boltzmann transport (20 atoms, 10 bands, 28 irreducible k-points): 3 s on 4 vCPUs (Intel Xeon).", "Together these used 40 vCPU-minutes."]}}